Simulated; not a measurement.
{"film": "amorphous Ga–Zn oxide (Ga:Zn = 1:1)", "defect": "two H in an oxygen vacancy", "series": "Pairs of H in oxygen vacancies in amorphous Ga–Zn oxide (Ga:Zn = 1:1), from site to site", "method": "Plane-wave PAW DFT in our DFT code, at the one k-point (¼, ¼, ¼) and at the film's own fixed lattice. r²SCAN found the structures, with the middle of a smooth cutoff at 330 eV in the searches and then at 540 eV. HSE06, DD-PBE0 and HISS are single points at those structures, at 510 eV. DD-PBE0 has 1/ε∞ = 0.306 of exact exchange, by the film's calculated ε∞, and HISS is a double range-separated hybrid. An even number of electrons was relaxed without spin, and then tested for a lower magnetic state in r²SCAN, but in the hybrids only at saddles with a narrow gap. \"HSE06, relaxed\" is no single point, but has each structure converged again in HSE06. At each charge DFT relaxed starting structures about the site, and for a full shell that stayed there a learned potential proposed more. The lowest form at the site was taken, which needn't be the lowest in the cell. Where hops were searched, it then settled, step by step, into any lower minimum that it reaches with its electrons kept, either over less than 0.2 eV or, if that minimum is no hop away, by a way no higher than its lowest hop. Values are for the settled form unless they say otherwise. At charge 0 only forms with both H on metals were searched, and others may lie lower. At +2, which was searched less widely, the pair is H₂, or one H on metal with a hydroxyl near it. A formation energy has the Fermi level at the conduction edge, counts O from ½O₂ and H from ½H₂ at rest, and has Kumagai and Oba's correction for a charge's images. A level (q/q′) is the Fermi level at which those charges tie. Levels are counted from the same method's conduction edge in the perfect cell, with its atoms at rest, so a negative one is in the gap and a positive one in the band. That edge is at Γ, from a 2×2×2 mesh. Electrons that spread over more than a quarter of the atoms are the band's, and give no value. Atoms' shares and charges, lengths and harmonic wavenumbers are r²SCAN's. A free energy adds the ideal gas and three modes for each atom that comes or goes, and no other change in the film's vibrations or edges. To see whether the glass itself had relaxed, each full shell's form was undone, with any missing O put back in the best of up to 25 holes. A form one hop away wasn't, and may include such a gain. It's the end of one of the lowest few hops, and others may end lower. In, Ga and Zn count as bonded to O within 2.65, 2.35 and 2.5 Å, and to H within 2.45, 2.2 and 2.25. A bond to O is broken or made if it passes that by 0.15 Å on both sides. Coordinates are in Å from the O, the vacant site, the H or the middle of two H.", "film's_making": "The film is modelled by 8 cubic, periodic and stoichiometric cells of 162 atoms, with no surface and no hydrogen of their own. A learned potential cooled each from a melt, at 10 K/ps from 1,900 to 700 K, at no pressure. r²SCAN relaxed the cells to zero pressure, though a cube keeps a shear stress of about 1 GPa, and aged them: it put a vacancy (neutral, and +2) or a proton at each O, or a hydride beside each metal atom, relaxed, undid that and relaxed again, and kept any form that was over 0.04 eV lower with no O–O or metal–metal bond. A wider search can still find lower ones. A sputtered or ALD film isn't made so, and its structure may differ.", "known_errors": "At 34 sites r²SCAN's search was repeated with twice the effort and another seed. Of their 60 forms, 49 kept their energy within 0.05 eV. Seven came out lower, by up to 0.4 eV (about 30% of r²SCAN's gap), and four higher, by up to 0.75. Forms in five compositions were relaxed again in cells eight times as large, in r²SCAN at the lower cutoff and with no new search. Some bare vacancies then gave their electrons to the band, and fell by 0.4 to 1.5 eV (30% of r²SCAN's gap or more), so the small cell can hold forms that a film wouldn't. They were all three neutral ones whose filled level lay within 0.3 eV of the conduction edge, three of 13 from there to 0.7, and seven of nine at +1 within 0.6, but none of 13 deeper forms. With electrons kept at the defect, 39 levels moved by 0.05 eV (root mean square; 4% of that gap), and 81 formation energies by 0.06, but 20 others, in which more than five atoms move over 0.5 Å, by 0.18 (15%). At the same structures, 16 r²SCAN levels differed in VASP by 0.04 eV, and 40 formation energies by 0.07 (root mean squares; 3 and 5% of the gap). From each method's conduction edge, 29 levels lay on average 0.57 eV higher in r²SCAN than in the RPA with G₀W₀'s edge, and 0.40 higher in HSE06 (19 and 14% of G₀W₀'s gap). DD-PBE0's and HISS's differed from the RPA's by 2 and 5% of it (root mean squares), though their gaps are 17% wider.", "lab_check": "We found no measured thermodynamic level or formation energy of this defect in an amorphous film, so those and their trends with composition are unchecked. HSE06's gap of amorphous InGaZnO₄ is 21% under measured ones, and DD-PBE0's and HISS's are 8 to 9% over.", "cell": {"atoms": "Ga36 Zn36 O90", "side_Å": 12.53, "film's_density_g/cm³": 5.17}, "site": "cell 2, site 115 (Ga2Zn), an O that was chosen at random, apart from its cell's others", "that_O_in_the_perfect_film": {"its_metals_(and_how_many_O_each_has)": "Ga at 1.86 Å (4 O), Ga at 1.87 Å (4 O), Zn at 1.93 Å (4 O)", "Bader_charge_e": -1.33, "electron's_potential_energy_over_the_mean_at_O_eV": -0.34, "atoms_within_3.5_Å_xyz": "O 0.00 0.00 0.00; Ga 1.56 0.58 0.83; Ga 0.16 0.11 -1.86; Zn -1.25 -1.12 0.95; O 2.59 0.92 -0.58; O 1.06 1.97 1.95; O 2.14 -0.88 1.89; O -1.45 -0.36 -2.61; O 1.32 -1.17 -2.51; O -0.43 -2.84 1.45; O 0.60 1.68 -2.68; O -2.64 -1.86 -0.19; O -1.94 -0.26 2.60; Ga 1.43 -2.62 1.39; Zn -0.62 1.54 2.86"}, "cell's_gap_eV": {"r²SCAN": 1.89, "HSE06": 3.14, "DD-PBE0": 4.41, "HISS": 4.07, "HSE06, relaxed": 3.17}, "calculated_static_permittivity_in_the_correction": 10.8, "charges": [{"charge": "+2", "starting_structures": "31", "hydrogen_is": "one H on metal and a hydroxyl", "hydrogen": [{"nearest_O_Å": 2.544, "its_metals": "Zn at 1.63 Å (3 O), Ga at 1.64 Å (3 O)", "other_H_Å": 2.953, "Bader_charge_e": -0.47}, {"nearest_O_Å": 0.975, "next_O_Å": 1.88, "between_those_O_Å": 2.83, "nearest_O's_metals": "Zn at 1.95 Å (3 O), Zn at 1.98 Å (4 O), Zn at 2.26 Å (5 O)", "other_H_Å": 2.953, "Bader_charge_e": 0.62}], "from_the_chosen_site_Å": 1.92, "film's_change": {"furthest_move": "Ga by 1.18 Å", "move_over_0.5_Å": "1 Ga, 2 O and 2 Zn", "bonds_broken": "1 Ga–O and 3 Zn–O", "bonds_made": "2 Ga–O and 2 Zn–O"}, "atoms_within_3.5_Å_xyz": "H -0.13 1.47 0.06; H 0.13 -1.47 -0.06; Zn -1.38 0.45 0.35; O -0.67 -1.37 0.48; O 1.72 -1.18 -1.03; Ga 1.34 2.15 0.25; Ga 2.56 -0.90 0.57; O 2.47 0.92 1.06; O -2.73 -0.10 -0.90; O -2.07 1.43 1.89; Zn -2.25 -2.08 -0.98; O 1.61 2.48 -1.49; O 2.01 -1.94 1.94; Ga 0.37 2.03 -2.82; O -1.36 -1.91 -2.60", "H's_wavenumbers_cm⁻¹": [3514, 2037, 950, 774, 626, 523], "formation_energy_eV": {"r²SCAN": 3.23, "HSE06": 3.55, "DD-PBE0": 4.57, "HISS": 4.42, "HSE06, relaxed": 3.57}, "of_which_the_images'_correction_in_r²SCAN_eV": 0.46, "to_add_for_a_free_energy_eV": {"for its O, against 0.2 bar of O₂": {"100 °C": -0.39}, "for its H, against 0.05 bar of H₂": {"100 °C": 0.75}, "note": "Those two gases can't be in equilibrium together. In H₂, water sets a far lower potential for O, which wasn't calculated."}}, {"charge": "+1", "starting_structures": "2, of which 1 gave electrons to the conduction band", "hydrogen_is": "two H on metals", "hydrogen": [{"nearest_O_Å": 2.452, "its_metals": "Zn at 1.78 Å (3 O), Zn at 1.80 Å (3 O)", "other_H_Å": 1.516, "Bader_charge_e": -0.27}, {"nearest_O_Å": 2.412, "its_metals": "Zn at 1.68 Å (3 O), Ga at 2.08 Å (4 O)", "other_H_Å": 1.516, "Bader_charge_e": -0.24}], "from_the_chosen_site_Å": 0.75, "film's_change": {"furthest_move": "O by 1.00 Å", "move_over_0.5_Å": "2 O, 1 Ga and 1 Zn", "bonds_broken": "3 Zn–O", "bonds_made": "2 Ga–O and 3 Zn–O"}, "formation_energy_eV": {"r²SCAN": 5.37, "HSE06": 5.69, "DD-PBE0": 6.25, "HISS": 6.3}, "of_which_the_images'_correction_in_r²SCAN_eV": 0.11}, {"charge": "0", "starting_structures": "39", "hydrogen_is": "two H on metals", "hydrogen": [{"nearest_O_Å": 2.436, "its_metals": "Zn at 1.70 Å (3 O), Ga at 1.82 Å (4 O), Zn at 2.09 Å (3 O)", "other_H_Å": 2.353, "Bader_charge_e": -0.48}, {"nearest_O_Å": 2.514, "its_metals": "Zn at 1.69 Å (3 O), Ga at 1.73 Å (4 O)", "other_H_Å": 2.353, "Bader_charge_e": -0.46}], "from_the_chosen_site_Å": 0.75, "film's_change": {"furthest_move": "O by 1.04 Å", "move_over_0.5_Å": "4 O", "bonds_broken": "3 Zn–O", "bonds_made": "2 Ga–O and 3 Zn–O"}, "atoms_within_3.5_Å_xyz": "H 0.44 0.19 1.08; H -0.44 -0.19 -1.08; Zn -0.94 -1.14 0.22; Ga 1.99 0.88 0.42; O 1.90 0.70 -1.36; Zn -0.23 1.40 2.06; Ga 0.45 0.13 -2.52; O -1.91 -0.55 1.87; O -0.01 -2.69 0.90; O 1.15 2.52 1.11; O 2.70 -0.75 1.19; Ga 1.83 -2.46 0.74; O -2.40 -1.95 -0.90", "H's_wavenumbers_cm⁻¹": [1648, 1343, 1174, 886, 640, 554], "formation_energy_eV": {"r²SCAN": 3.95, "HSE06": 3.85, "DD-PBE0": 3.87, "HISS": 4.06, "HSE06, relaxed": 3.85}, "a_lower_form_one_hop_away": {"hop": "from two H on metals to H₂", "barrier_in_r²SCAN_eV": 1.13, "formation_energy_eV": {"r²SCAN": 3.64, "HSE06": 3.54, "DD-PBE0": 3.6, "HISS": 3.84, "HSE06, relaxed": 3.53}}, "to_add_for_a_free_energy_eV": {"for its O, against 0.2 bar of O₂": {"100 °C": -0.39}, "for its H, against 0.05 bar of H₂": {"100 °C": 0.62}, "note": "Those two gases can't be in equilibrium together. In H₂, water sets a far lower potential for O, which wasn't calculated."}}], "level_(+2/0)_from_the_conduction_edge_eV": {"r²SCAN": 0.36, "HSE06": 0.15, "DD-PBE0": -0.35, "HISS": -0.18, "HSE06, relaxed": 0.14}, "that_level_with_the_lower_forms_one_hop_away_eV": {"r²SCAN": 0.21, "HSE06": 0.0, "DD-PBE0": -0.49, "HISS": -0.29, "HSE06, relaxed": -0.02}, "stable_charge_at_the_conduction_edge,_before_any_hop": {"r²SCAN": "+2", "HSE06": "+2", "DD-PBE0": "0", "HISS": "0", "HSE06, relaxed": "+2"}, "those_methods_agree_on_it": false, "formation_energy_of_this_site's_vacancy_with_no_H,_before_any_settling_elsewhere,_by_charge_eV": {"+2": {"r²SCAN": 4.17, "HSE06": 4.47, "DD-PBE0": 5.54, "HISS": 5.42, "HSE06, relaxed": 4.49}, "0": {"r²SCAN": 3.38, "HSE06": 3.17, "DD-PBE0": 3.25, "HISS": 3.52, "HSE06, relaxed": 3.16}}, "energy_of_filling_it_from_H₂,_for_each_H,_with_electrons_at_the_conduction_edge_eV": {"from charge 0 to 0": {"r²SCAN": 0.28, "HSE06": 0.34, "DD-PBE0": 0.31, "HISS": 0.27, "HSE06, relaxed": 0.34}, "from charge +2 to 0": {"r²SCAN": -0.11, "HSE06": -0.31, "DD-PBE0": -0.84, "HISS": -0.68, "HSE06, relaxed": -0.32}}, "notes": ["At charge +1, in relaxed HSE06, the electrons lie in the conduction band, so there is no value.", "At charge +1, the program warns of gap_may_close in relaxed HSE06.", "At charge +1, relaxing in HSE06 led to another structure, with a move of 1.8 Å, so that has no value.", "In HSE06 and relaxed HSE06, the other charge is the stable one after that hop."], "note_on_the_runs": "A run of rough relaxations has up to four, with the time of all and the steps of the longest.", "run_times": ["rough r²SCAN relaxations of a search, in our DFT code, 35 runs (162 to 163 atoms): 85 to 2,683 s each on 4 vCPUs (AMD EPYC, Intel Xeon).", "relaxations with a learned potential, and not DFT, 2 runs (163 atoms): 4 to 5 s each on one shared H100.", "r²SCAN relaxation and single point, in our DFT code, 5 runs (162 to 163 atoms): 172 to 454 s each on 8 vCPUs (AMD EPYC, Intel Xeon).", "single points in HSE06, DD-PBE0, HISS, with the search for lower states, in our DFT code, 4 runs (162 to 163 atoms): 37 to 136 s each on one H100.", "HSE06 relaxation and single point, in our DFT code, 4 runs (162 to 163 atoms): 22 to 84 s each on one H100.", "r²SCAN force constants by finite differences, in our DFT code, 3 runs (162 to 163 atoms): 326 to 1,327 s each on 8 vCPUs (AMD EPYC, Intel Xeon).", "the molecule O₂ in each method, in our DFT code (2 atoms): 79 s on one H200.", "the molecule H₂ in each method, in our DFT code (2 atoms): 50 s on one H200.", "single points in r²SCAN, HSE06, DD-PBE0, HISS, with the search for lower states, in our DFT code (162 atoms): 104 s on one H100.", "single points in HSE06, with the search for lower states, in our DFT code (162 atoms): 36 s on one H100."]}